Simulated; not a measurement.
{"formula": "Mo", "space_group": "Im-3m", "property": "the elastic constants, and the bulk, shear and Young's moduli", "method": {"name": "small strains, starting from the crystal as relaxed in PBE+D3", "program": "our DFT code", "run_in": "PBE+D3", "as_run": ["Our DFT code strained the relaxed crystal, in PBE+D3."], "in_general": "The cell is strained slightly along each independent direction, its atoms are relaxed, and the elastic constants are read from the stresses, in the ground state's own method and magnetic order. The moduli are Hill's means for a dense polycrystal at 0 K. They say how a perfect crystal gives at first, and nothing of when it yields or breaks. Our DFT code, VASP or ABINIT gives the forces and stresses, and our own scripts fit the constants to them. Outside our DFT code they also relax the atoms, and they correct VASP's stress for its cutoff."}, "notes": ["Our DFT code strained the relaxed crystal, in PBE+D3."], "structure": {"cell": {"a": 3.13}, "sites": [["Mo", "2a", 0, 0, 0]], "relaxed_in": "PBE+D3", "starting_structure": "a measured one from the Crystallography Open Database"}, "values": {"bulk_modulus_in_GPa": 279, "shear_modulus_in_GPa": 130, "Young's_modulus_in_GPa": 337}, "notes_on_the_results": {"notes": ["Elastic constants in GPa (atoms relaxed under strains of about 2%): C₁₁ = 495, C₁₂ = 170, C₄₄ = 111.", "A polycrystal, by Hill's mean: bulk modulus 279 GPa, shear modulus 130 GPa, Young's modulus 337 GPa, Poisson's ratio 0.30."]}, "run_times": {"this_calculation": ["Our DFT code, PBE+D3 relaxation in a fixed cell for the elastic constants, 2 runs (1 atom, 30×30×30 k-mesh, 1 step): 6 s each on 4 vCPUs (AMD EPYC)."]}}